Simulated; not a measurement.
{"formula": "Ti3W", "space_group": "P2_1/m", "property": "surface energy and work function", "of": {"face": "(2 0 -3)", "termination": "Ti (out of Ti3W), with Ti2W (out of Ti3W) at 2.22 Å and Ti3W at 4.46 Å beneath it as cut"}, "method": {"name": "r²SCAN on a slab", "program": "dft", "known_error": "In our r²SCAN tests, work functions were 0.2 eV too low on average and up to 0.7 (37 faces of 16 crystals), and five elements' mean surface energies within 21% of measurement; compounds' are untested."}, "notes": ["The surface stress is rough: in our test on one face of a metal, it went from 0.8 to 1.9 N/m with the mesh and the thickness.", "The cut isn't flat, but goes round some atoms.", "The cut breaks 50.5 Ti–Ti (2.75 to 3.17 Å) and 10.1 Ti–W (3.44 to 3.48 Å) bonds per nm², for the two new faces together.", "The slab is bare and stoichiometric. A learned potential (PET-OMat) chose its cut and starting positions, from which r²SCAN relaxed it, with its middle held. A reconstruction may have been missed, and no other thickness was tried.", "The values leave out spin–orbit coupling."], "values": {"surface_energy_J_per_m2": 2.08, "work_function_eV": 3.39, "tensile_surface_stress_averaged_over_directions_N_per_m": 1.1, "outer_atoms_move_out_from_slab_middle_A": {"Ti": -0.2}}, "structure": {"cell": {"a": 6.652, "b": 3.165, "c": 7.103, "beta": 115.94}, "sites": [["Ti", "2e", 0.0213, 0.25, 0.3516], ["Ti", "2e", 0.5862, 0.25, 0.3794], ["Ti", "2e", 0.7994, 0.25, 0.8746], ["W", "2e", 0.3278, 0.25, 0.8862]], "relaxed_in": "r²SCAN", "starting_structure": "a calculated one from the Alexandria database", "slab": {"atoms": 40, "thickness_A": 11.3, "surface_cell": {"a": 3.17, "b": 18.76, "gamma": 90.0}}}, "ground_state": {"method": "r²SCAN", "program": "dft", "energy_above_hull_meV_per_atom": 69, "magnetic_order": "none"}, "notes_on_the_results": {"notes": ["Another cut of this face gives 2.23 J/m²."]}, "run_times": {"this_property": ["The learned potential PET-OMat, first guess at the structure, which DFT may not use (8 atoms): 8 s on 4 vCPUs (Intel Xeon).", "The learned potential PET-OMat, screening and relaxations of candidate slabs, 3 runs (at most 112 atoms): from 29 s (1 face) to 3.5 min (17 faces) on 16 vCPUs (Intel Xeon), summing to 4.5 min.", "r²SCAN relaxation in a fixed cell (16 atoms, 72 k-points, cell with vacuum, 5 steps): 44 s on 4 vCPUs (AMD EPYC 9R45).", "r²SCAN relaxation in a fixed cell, 3 runs (40 atoms, 24 k-points, cell with vacuum): from 63 s (5 steps) to 2.2 min (6 steps) on 16 vCPUs (AMD EPYC), summing to 4.4 min.", "r²SCAN single point, 4 runs: from 18 s (16 atoms, 162 k-points, cell with vacuum) to 80 s (40 atoms, 54 k-points, cell with vacuum) on 16 vCPUs (AMD EPYC), summing to 3.4 min.", "r²SCAN single point, 3 runs: from 51 s (8 atoms, 1,566 k-points) to 3.4 min (40 atoms, 54 k-points, cell with vacuum) on 4 vCPUs (Intel Xeon 6975P-C), summing to 5.5 min.", "Together these used 3.7 vCPU-hours.", "These runs were for 4 cuts of its faces together."]}}